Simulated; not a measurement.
{"formula": "Y3Mg2Au3", "space_group": "P6_3/mcm", "property": "optical response and colour of a metal", "method": {"name": "r²SCAN", "program": "dft", "known_error": "In our tests on 21 metals, its reflectance near 633 nm missed the measured one by 4 percentage points in the median, but by 19 to 28 in copper, TiN and AuAl₂, and in an earlier test by 38 in VN."}, "notes": ["The spectrum is that of independent particles, without local fields or spin–orbit coupling. The free electrons' damping isn't calculated, but taken as 0.1 eV. The transitions between bands are smeared by 0.1 eV, and their lifetimes, which would smooth peaks and dips, are left out.", "A reflectance is a flat surface's at normal incidence, and the colour is that of its mirror reflection in daylight. They and ε are means over polarisations. The film is free-standing and has that mean ε, and the sunlight is AM1.5G. The sphere is far smaller than the wavelength, and a value for a range is a mean over photon energy.", "r²SCAN puts the filled d bands of Au too high, so any transitions from them begin too low, in a true metal by some tenths of an eV.", "The lowest plasmon is taken as the first energy at which ε₁ rises through zero with an ε₂ under 2, or under 5 if that zero is sharp. The strongest peak of energy loss can lie far higher. Over 8 eV ε₁ often grazes zero, so the plasmon can be many eV wide, and another zero could have counted. Its energy hasn't been tested against measurement."], "values": {"unscreened_plasma_energy_of_free_electrons_eV": 2.72, "least_unscreened_plasma_energy_over_polarisations_eV": 2.65, "polarisation_of_plasmon_and_onset": "none, as they are those of the mean ε", "lowest_plasmon_eV": 11.95, "interband_onset_eV": null, "reflectance_percent": {"450 nm": 48, "550 nm": 61, "633 nm": 64, "650 nm": 64}, "permittivity_at_633_nm": {"ε1": -9.8, "ε2": 18}, "interband_ε2": {"0.5 eV": 80, "0.75 eV": 38, "1 eV": 25, "1.25 eV": 27, "1.5 eV": 30, "2 eV": 16, "3 eV": 8.3, "5 eV": 6.1}, "plasmonic_quality_−ε1/ε2_at_633_nm": 0.55, "colour_CIELAB": {"L*": 82, "a*": 1, "b*": 12, "C*": 12}, "sunlight_absorbed_by_an_opaque_piece_percent": 39, "daylight_through_a_10_nm_film_percent": 33, "width_of_hyperbolic_range_eV": 0.0, "absorption_of_a_small_sphere_in_water_um2_per_um3": {"400 to 700 nm": 25, "700 to 1350 nm": 5.2}, "mean_interband_ε2_from_800_to_2500_nm": 35}, "structure": {"cell": {"a": 8.6, "c": 5.789}, "sites": [["Y", "6g", 0.2727, 0, 0.25], ["Mg", "4d", "1/3", "2/3", 0], ["Au", "6g", 0.6132, 0, 0.25]], "relaxed_in": "r²SCAN", "starting_structure": "a calculated one from the Alexandria database"}, "ground_state": {"method": "r²SCAN", "program": "dft", "energy_above_hull_meV_per_atom": 27, "magnetic_order": "none"}, "notes_on_the_results": {"notes": ["The free electrons' plasma energy is 2.72 eV (2.7 across c and 2.8 along c). The mean ε₁ first rises through zero at 1.27 eV, but with an ε₂ of 27 that is too damped to count as a plasmon. The lowest zero that is sharp, or has little loss, is the plasmon at 11.95 eV.", "Up to 8 eV, the mean ε₂ of the transitions between bands has a local peak of 6.9 at 5.4 eV. It is already over 1 at 0.3 eV, the lowest energy that is looked at, so no onset is given. A clear window, in which it stays under 1 just above the plasmon, is looked for only where the plasmon lies under 5 eV.", "At 633 nm, depending on the polarisation, it reflects 63% across c and 67% along c, a contrast of 3 points by the unrounded values.", "Between 0.5 and 5 eV, a small sphere of it in water absorbs with its most prominent peak at 4.60 eV, where its cross-section for each volume is 67 μm² per μm³ and ε is −0.03 + 4.6i for the polarisation that absorbs most. The sphere's plasmon needs ε₁ near −3.5 and a small ε₂.", "From 0.98 eV to 1.52 eV, ε₁ is negative for one polarisation and positive for another, and that is the widest of several such stretches. But to count as hyperbolic it has to be larger in size than ε₂ in both, and no such range is 0.05 eV wide. Within that stretch it comes nearest at 1.09 eV, where ε is −6.1 + 25i across c and 6.9 + 28i along c."]}, "run_times": {"this_property": ["r²SCAN single point with independent-particle optics (16 atoms, 200 k-points, 246 bands, k·p interpolation between the k-points): 1.8 min on 4 vCPUs (Intel Xeon)."]}}